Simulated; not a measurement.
{"formula": "CaCl3F12", "space_group": "R3c", "property": "relaxed structure and formation energy", "method": {"name": "r²SCAN", "program": "dft", "known_error": "On oxides and halides in our tests, it missed measured formation enthalpies by 0.07 eV per atom and volumes by 1% on average. Its competing phases and elements may have used any of our builds. Put on one zero, their energies agreed within 0.13 meV per atom in nine of ten, but about one magnetic run in fifty ended in another state."}, "notes": ["DFT took every step of the relaxation. No distortion of lower symmetry was looked for, except any that an order of spins or orbitals brings, so the crystal may be unstable against one.", "The hull is built from a list of measured and predicted phases of these elements, in the same method. Most of those were relaxed by a learned potential and then loosely by DFT, which in a few left the potential's cell as it was.", "The states at the Fermi level are averaged over about 0.1 eV.", "A label such as F1 counts that element's sites, in the structure's order.", "The formation energy is relative to fcc Ca, Cl₂ molecules and F₂ molecules.", "Our list of phases has no other structure of this formula, so none was compared.", "Without a U, r²SCAN can turn an insulating oxide or halide with moments into a metal.", "r²SCAN can give a metal moments that are too large, or that the real one lacks, and can choose the wrong order."], "caution": "Some of these results are doubtful; see the notes after them.", "structure": {"cell": {"a": 10.776, "c": 16.385}, "sites": [["Ca", "6a", 0, 0, 0], ["Cl", "18b", 0.0056, 0.328, 0.2513], ["F", "18b", 0.0402, 0.5152, 0.9147], ["F", "18b", 0.0538, 0.1934, 0.577], ["F", "18b", 0.1812, 0.4002, 0.9243], ["F", "18b", 0.1819, 0.4786, 0.5893]], "relaxed_in": "r²SCAN", "before_relaxation": {"source": "a calculated one from the Alexandria database", "space_group": "R3c", "cell": {"a": 10.854, "c": 17.353}, "sites": [["Ca", "6a", 0, 0, 0], ["Cl", "18b", 0.0021, 0.3303, 0.2505], ["F", "18b", 0.0446, 0.5126, 0.9115], ["F", "18b", 0.0536, 0.1927, 0.5752], ["F", "18b", 0.1791, 0.3885, 0.9239], ["F", "18b", 0.1898, 0.4763, 0.591]]}}, "values": {"formation_energy_eV_per_atom": -1.26, "energy_above_hull_meV_per_atom": 79, "cohesive_energy_eV_per_atom": 2.29, "band_gap_eV": 0.0, "states_at_fermi_level_per_eV_per_atom": 0.75, "unenhanced_sommerfeld_coefficient_mJ_per_K2_per_mol_of_atoms": 1.78, "density_g_per_cm3": 2.26, "volume_Å3_per_atom": 17.16, "magnetic_order": "ferromagnetic", "kind_of_order_is_decided_in_this_method": false, "net_moment_μB_per_formula_unit": 1.0, "dimensions_of_bonding": 3, "is_polar": true, "nearest_neighbours_Å": {"Cl–F": 1.68, "Ca–F": 2.25}, "neighbours": {"Ca": "6 F at 2.25 Å [CaF₆ octahedron, angles 86 to 92°]", "Cl": "4 F (2 at 1.68 to 1.69 and 2 at 1.89 to 1.90 Å, the nearest two 91° apart)", "F1": "1 Cl at 1.69 Å", "F2": "1 Cl at 1.90 Å and 1 Ca at 2.25 Å", "F3": "1 Cl at 1.68 Å", "F4": "1 Cl at 1.89 Å and 1 Ca at 2.25 Å"}, "lowest_mixture_of_other_formulas": [{"formula": "ClF3", "space_group": "P2_1/c", "share_of_atoms": 0.625, "formation_energy_eV_per_atom": -0.67, "structure_is_from": "the Materials Project"}, {"formula": "CaF2", "space_group": "Fm-3m", "share_of_atoms": 0.188, "formation_energy_eV_per_atom": -4.245, "structure_is_from": "the Materials Project"}, {"formula": "ClF5", "space_group": "Cmc2_1", "share_of_atoms": 0.188, "formation_energy_eV_per_atom": -0.665, "structure_is_from": "the Materials Project"}], "energy_above_that_mixture_meV_per_atom": 79}, "notes_on_the_results": {"notes": ["Through its 6 F, Ca shares corners with 6 Cl. Through its 4 F, Cl shares corners with 2 Ca.", "Started from a learned potential's guess instead, DFT ends with 6 of the 32 atoms over 0.15 Å from the places that are given, by up to 0.16 Å for F. That is 7 meV lower for all 32 atoms together.", "The magnetic order is undecided, since the lowest states are too close to rank with confidence.", "Any gap is under 0.05 eV. Its Fermi level lies less than 0.1 eV below a gap of about 4.3 eV, with 2 holes between them for every 32 atoms."]}, "run_times": {"relaxation_and_ground_state": ["The learned potential PET-MAD, first guess at the structure, which DFT may not use (32 atoms): 17 s on 4 vCPUs (Intel Xeon).", "r²SCAN single point, 23 runs: from 8 s (32 atoms, 50 k-points, spin-polarised, light settings) to 68 s (32 atoms, 175 k-points, spin-polarised) on 16 vCPUs, summing to 7.9 min.", "r²SCAN single point, 2 runs (32 atoms, 50 k-points, light settings): 11 to 23 s each on 4 vCPUs (AMD EPYC).", "r²SCAN relaxation, 3 runs (32 atoms, spin-polarised): from 20 s (80 k-points, 2 steps) to 96 s (80 k-points, 19 steps) on 16 vCPUs (AMD EPYC), summing to 2.4 min.", "r²SCAN single point with band energies, 2 runs (32 atoms, 175 k-points, spin-polarised): 31 s (bands at 9 k-points) and 75 s (bands at 50 k-points) on 16 vCPUs.", "Together these used 3.3 vCPU-hours."]}}